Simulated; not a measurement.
{"formula": "GdVO4", "space_group": "I4_1/a", "property": "band gap", "method": {"name": "HSE06, without phonons or spin–orbit coupling", "program": "dft"}, "notes": ["HSE06 with spin–orbit coupling isn't set up here for magnets.", "Coordinates of k are in the reciprocal axes of the conventional cell.", "The remaining notes are on the crystal's structure and ground state.", "r²SCAN can choose the wrong magnetic order, or give one to a crystal that really has none."], "values": {"band_gap_eV": 4.46, "gap_type": "indirect, but nearly direct", "valence_top_at": "Γ", "conduction_bottom_at": "zone-boundary point k = (0, 0, 1)", "least_direct_gap_eV": 4.48, "least_direct_gap_at": "Γ", "band_gap_with_spin_orbit_eV": null}, "structure": {"origin_choice": 2, "cell": {"a": 5.071, "c": 11.374}, "sites": [["Gd", "4a", 0, 0.25, 0.125], ["V", "4b", 0, 0.25, 0.625], ["O", "16f", 0.1409, 0.0016, 0.2952]], "relaxed_in": "r²SCAN", "starting_structure": "a guess, made by putting other elements into another crystal's structure, and relaxing or resizing it with learned potentials"}, "ground_state": {"method": "r²SCAN", "program": "dft", "energy_above_hull_meV_per_atom": 22, "band_gap_eV": 3.26, "magnetic_order": "antiferromagnetic"}, "notes_on_the_results": {"notes": ["The remaining notes are on the crystal's structure and ground state.", "The crystal lies 22 meV per atom above another structure of this formula, a measured one (COD 1527824) in space group I4_1/amd."], "on_the_method": {"known_error": "In our tests on 35 oxides of early transition metals to which it gave over 4 eV, HSE06's gap was always wider than the measured one, mostly an edge of absorption, by 1.0 eV on average."}}, "run_times": {"this_property": ["HSE06 single point with band energies (12 atoms, 32 k-points, bands at 1 k-point, spin-polarised): 26 s on 16 vCPUs (AMD EPYC)."]}}